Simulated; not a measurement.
{"formula": "Au3ZnGa2", "space_group": "Pmmn", "property": "orbital make-up of the electronic states", "method": {"name": "r²SCAN, with Löwdin's projections of the states", "program": "our DFT code", "known_error": "In our tests on 61 crystals, our DFT code and VASP agreed within 0.05 eV on a centre and 1 point on a share nine times in ten, but another choice of orbitals often changes a share by 10 to 60% of itself, and typically moves a centre by 0.1 eV, or by 0.3 for an early metal's d and 0.7 for a metal's p."}, "notes": ["Our DFT code projects the states on free atoms' orbitals, made orthogonal by Löwdin's method, and our own script averages over energy, so counts and shares are approximate.", "A shell's centre is the mean energy of the middle 80% of its filled states, over all its element's atoms, and its marks are the means around their 10% and 90% points. Its count includes its share of the bonds, so a formally empty shell has one too.", "In our tests against measurement (in arXiv:1505.05245 and arXiv:2007.11150), r²SCAN put the d states of Zn and Cd 1.6 to 3.2 eV too high.", "Energies are from the Fermi level, and states are counted down to −12 eV, or −17 for Zn 3d, Ga 4s and Ga 4p. A shell may have gaps between its marks, so its centre is a mean and needn't be a level. Weight in a distant band can pull a mark far out, and the centre too.", "Densities of states are of both spins, and are converged to about 5%, except beside narrow peaks and in dips. Those at the Fermi level are averaged over about 0.1 eV, so beside a steep edge they take in its tail.", "The rest of the states lies in shells that aren't named, such as most elements' outer s, or in no orbital, as between the atoms. Most metals' empty p shells aren't projected on, so their neighbours' counts and shares take in part of that weight.", "These states are calculated without spin–orbit coupling, which would split Au 5d."], "structure": {"origin_choice": 2, "cell": {"a": 3.597, "b": 10.701, "c": 5.271}, "sites": [["Au", "2a", 0.25, 0.25, 0.1573], ["Au", "4e", 0.25, 0.5836, 0.1647], ["Zn", "2a", 0.25, 0.25, 0.6515], ["Ga", "4e", 0.25, 0.5873, 0.6553]], "relaxed_in": "r²SCAN", "starting_structure": "a calculated one from the Alexandria database"}, "values": {"filled_shells": {"Au 5d": {"electrons_per_atom": 9.6, "centre_eV": -5.16, "lower_mark_eV": -6.8, "upper_mark_eV": -3.7}, "Zn 3d": {"electrons_per_atom": 10.0, "centre_eV": -7.64, "lower_mark_eV": -8.0, "upper_mark_eV": -6.5}, "Ga 4s": {"electrons_per_atom": 1.4, "centre_eV": -6.47, "lower_mark_eV": -9.9, "upper_mark_eV": -1.3}, "Ga 4p": {"electrons_per_atom": 2.4, "centre_eV": -4.3, "lower_mark_eV": -8.4, "upper_mark_eV": -0.8}}, "states_at_the_fermi_level_per_eV_per_atom": 0.2, "mean_states_per_eV_per_atom_in_ranges_from_the_fermi_level": {"−1.5 to 0 eV": 0.28, "−0.3 to 0 eV": 0.22, "0 to 0.3 eV": 0.17, "0 to 1.5 eV": 0.25}, "shares_at_the_fermi_level_percent": {"Ga 4p": 38, "Ga 4s": 14, "Au 5d": 12, "the rest": 35}, "states_at_the_fermi_level_per_eV_per_atom_of_its_element": {"Au 5d": 0.048, "Zn 3d": 0.005, "Ga 4s": 0.083, "Ga 4p": 0.23}}, "ground_state": {"method": "r²SCAN", "program": "our DFT code", "energy_above_hull_meV_per_atom": 20, "magnetic_order": "none"}, "notes_on_the_results": {"notes": ["Within 1.5 eV of the Fermi level the density of states, per eV and atom and averaged over about 0.1 eV, is highest (0.35) at the lower end of that range. Within 1.5 eV of the Fermi level it is lowest (0.16) at +0.15 eV."]}, "run_times": {"this_property": ["Our DFT code, r²SCAN single point with density of states (12 atoms, 280 k-points, 1,404-point k-mesh for the density of states): 38 s on 16 vCPUs (AMD EPYC)."]}}